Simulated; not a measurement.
{"formula": "Ca3Au3Al", "space_group": "C2/m", "property": "Bader charges", "method": {"name": "r²SCAN, with Bader's analysis of the density", "program": "our DFT code", "known_error": "In our tests on over 100 crystals, our DFT code's and VASP's mean charges of an element differed by 0.01 e in the median, and by about 0.3 e at most, in perchlorates, where our DFT code's match a calculation with all the electrons."}, "notes": ["Sites are numbered by element in the order of the structure's list, and are given only where an element's atoms differ by 0.05 e or more.", "A Bader charge is not an oxidation state: in a salt it's usually smaller, and in an alloy it also counts how the atoms share the space.", "Our own script averages the atoms' charges, and gives any maximum of the density on a bond between two like atoms of a non-metal or metalloid to those atoms.", "Electrons between the atoms, as in an electride, count as an atom's unless the density has a maximum there.", "The values leave out spin–orbit coupling."], "caution": "The crystal's structure or ground state is in some doubt; see the notes after the results.", "structure": {"cell": {"a": 11.24, "b": 4.305, "c": 14.884, "beta": 110.74}, "sites": [["Ca", "4i", 0.0182, 0, 0.3823], ["Ca", "4i", 0.1049, 0, 0.9213], ["Ca", "4i", 0.2435, 0, 0.2304], ["Au", "4i", 0.3628, 0, 0.4534], ["Au", "4i", 0.3831, 0, 0.9219], ["Au", "4i", 0.4609, 0, 0.7575], ["Al", "4i", 0.2633, 0, 0.5917]], "relaxed_in": "r²SCAN", "starting_structure": "a calculated one from the Alexandria database"}, "values": {"mean_charges_e": {"Ca": 1.4, "Au": -1.84, "Al": 1.33}, "charges_of_unlike_sites_e": {"Au1": -2.24, "Au2": -1.44, "Au3": -1.85}, "mean_basin_volumes_Å3": {"Ca": 14.9, "Au": 37.2, "Al": 12.0}}, "ground_state": {"method": "r²SCAN", "program": "our DFT code", "energy_above_hull_meV_per_atom": 37, "magnetic_order": "none"}, "notes_on_the_results": {"notes": ["The remaining notes are on the crystal's structure and ground state.", "Another structure of this formula, one built by analogy with a form of Ca₃Au₃In, in space group Pnma, lies 7 meV per atom below the crystal."]}, "run_times": {"this_property": ["Our DFT code, r²SCAN single point with Bader charges (14 atoms, 288 k-points): 24 s on 16 vCPUs (Intel Xeon)."]}}